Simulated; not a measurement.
{"formula": "C13H13NO6", "space_group": "P-1", "property": "electric field gradients and quadrupole couplings", "method": {"name": "r²SCAN+rVV10", "program": "dft", "known_error": "In our tests on 74 crystals, 83 quadrupole couplings of various elements lay typically 10% from the measured ones, and within 25% four times in five, though small ones can be far off."}, "notes": ["The gradients are for atoms at rest. Vzz is the tensor's principal value of largest size. A coupling is the size of eQVzz/h, for the isotope's tabulated quadrupole moment Q (Stone, IAEA, INDC(NDS)-0833, 2021). A site's number counts its element's sites in the structure's order.", "Our tests had no ²H, and no ¹⁴N in a molecule. Where water or a CH₃, NH₃ or NH₄ group turns, a measured coupling is an average, and can be far smaller.", "The remaining notes are on the crystal's structure and ground state.", "In a crystal of molecules, the gap in r²SCAN+rVV10 was typically 35 to 45% narrower than by G₀W₀ in our tests."], "caution": "Some of these results are doubtful; see the notes after them.", "structure": {"cell": {"a": 8.013, "b": 8.286, "c": 10.231, "alpha": 85.71, "beta": 74.16, "gamma": 68.45}, "sites": [["C", "2i", 0.0028, 0.2553, 0.0084], ["C", "2i", 0.0053, 0.8628, 0.8943], ["C", "2i", 0.0415, 0.274, 0.47], ["C", "2i", 0.152, 0.0153, 0.1572], ["C", "2i", 0.1545, 0.058, 0.2978], ["C", "2i", 0.1588, 0.305, 0.9363], ["C", "2i", 0.1586, 0.3763, 0.8069], ["C", "2i", 0.1916, 0.8733, 0.8332], ["C", "2i", 0.3037, 0.2954, 0.9926], ["C", "2i", 0.3018, 0.4282, 0.7332], ["C", "2i", 0.3705, 0.9842, 0.6571], ["C", "2i", 0.4471, 0.3476, 0.9201], ["C", "2i", 0.4455, 0.4107, 0.7908], ["H", "2i", 0.0249, 0.1749, 0.5429], ["H", "2i", 0.0781, 0.6062, 0.5034], ["H", "2i", 0.0435, 0.3906, 0.765], ["H", "2i", 0.1255, 0.677, 0.0211], ["H", "2i", 0.1484, 0.8844, 0.1626], ["H", "2i", 0.1691, 0.2964, 0.465], ["H", "2i", 0.2863, 0.0049, 0.0879], ["H", "2i", 0.301, 0.2554, 0.0959], ["H", "2i", 0.3041, 0.4816, 0.6333], ["H", "2i", 0.3461, 0.0724, 0.5748], ["H", "2i", 0.4277, 1.0311, 0.7247], ["H", "2i", 0.4637, 0.8544, 0.6177], ["H", "2i", 0.443, 0.6591, 0.0355], ["O", "2i", 0.0473, 0.2222, 0.337], ["O", "2i", 0.1907, 0.9792, 0.728], ["O", "2i", 0.2455, 0.9556, 0.3655], ["O", "2i", 0.2704, 0.5627, 0.236], ["O", "2i", 0.3314, 0.7945, 0.8702], ["O", "2i", 0.415, 0.4608, 0.3918], ["N", "2i", 0.4033, 0.5341, 0.284]], "relaxed_in": "r²SCAN+rVV10", "starting_structure": "a measured one from the Crystallography Open Database"}, "values": {"sites": {"C1": {"Vzz_1e21_V_per_m2": 3.41, "asymmetry": 0.32}, "C2": {"Vzz_1e21_V_per_m2": 1.94, "asymmetry": 0.92}, "C3": {"Vzz_1e21_V_per_m2": 5.04, "asymmetry": 0.09}, "C4": {"Vzz_1e21_V_per_m2": 1.11, "asymmetry": 0.87}, "C5": {"Vzz_1e21_V_per_m2": 3.43, "asymmetry": 0.99}, "C6": {"Vzz_1e21_V_per_m2": 3.08, "asymmetry": 0.23}, "C7": {"Vzz_1e21_V_per_m2": 3.01, "asymmetry": 0.12}, "C8": {"Vzz_1e21_V_per_m2": -3.34, "asymmetry": 0.93}, "C9": {"Vzz_1e21_V_per_m2": 2.97, "asymmetry": 0.12}, "C10": {"Vzz_1e21_V_per_m2": 3.35, "asymmetry": 0.26}, "C11": {"Vzz_1e21_V_per_m2": 5.11, "asymmetry": 0.03}, "C12": {"Vzz_1e21_V_per_m2": 3.58, "asymmetry": 0.29}, "C13": {"Vzz_1e21_V_per_m2": -3.17, "asymmetry": 0.6}, "H1": {"Vzz_1e21_V_per_m2": 2.74, "asymmetry": 0.1, "isotope": "2H", "quadrupole_coupling_size_MHz": 0.189, "highest_NQR_line_MHz": 0.147}, "H2": {"Vzz_1e21_V_per_m2": 2.77, "asymmetry": 0.09, "isotope": "2H", "quadrupole_coupling_size_MHz": 0.192, "highest_NQR_line_MHz": 0.148}, "H3": {"Vzz_1e21_V_per_m2": 2.79, "asymmetry": 0.07, "isotope": "2H", "quadrupole_coupling_size_MHz": 0.193, "highest_NQR_line_MHz": 0.148}, "H4": {"Vzz_1e21_V_per_m2": 2.73, "asymmetry": 0.05, "isotope": "2H", "quadrupole_coupling_size_MHz": 0.189, "highest_NQR_line_MHz": 0.144}, "H5": {"Vzz_1e21_V_per_m2": 2.69, "asymmetry": 0.04, "isotope": "2H", "quadrupole_coupling_size_MHz": 0.186, "highest_NQR_line_MHz": 0.142}, "H6": {"Vzz_1e21_V_per_m2": 2.7, "asymmetry": 0.09, "isotope": "2H", "quadrupole_coupling_size_MHz": 0.187, "highest_NQR_line_MHz": 0.144}, "H7": {"Vzz_1e21_V_per_m2": 2.73, "asymmetry": 0.04, "isotope": "2H", "quadrupole_coupling_size_MHz": 0.189, "highest_NQR_line_MHz": 0.143}, "H8": {"Vzz_1e21_V_per_m2": 2.9, "asymmetry": 0.06, "isotope": "2H", "quadrupole_coupling_size_MHz": 0.2, "highest_NQR_line_MHz": 0.153}, "H9": {"Vzz_1e21_V_per_m2": 2.83, "asymmetry": 0.05, "isotope": "2H", "quadrupole_coupling_size_MHz": 0.196, "highest_NQR_line_MHz": 0.149}, "H10": {"Vzz_1e21_V_per_m2": 2.86, "asymmetry": 0.1, "isotope": "2H", "quadrupole_coupling_size_MHz": 0.198, "highest_NQR_line_MHz": 0.153}, "H11": {"Vzz_1e21_V_per_m2": 2.76, "asymmetry": 0.08, "isotope": "2H", "quadrupole_coupling_size_MHz": 0.191, "highest_NQR_line_MHz": 0.147}, "H12": {"Vzz_1e21_V_per_m2": 2.72, "asymmetry": 0.1, "isotope": "2H", "quadrupole_coupling_size_MHz": 0.188, "highest_NQR_line_MHz": 0.146}, "H13": {"Vzz_1e21_V_per_m2": 2.8, "asymmetry": 0.02, "isotope": "2H", "quadrupole_coupling_size_MHz": 0.194, "highest_NQR_line_MHz": 0.146}, "O1": {"Vzz_1e21_V_per_m2": 15.4, "asymmetry": 0.34, "isotope": "17O", "quadrupole_coupling_size_MHz": 9.51, "highest_NQR_line_MHz": 2.79}, "O2": {"Vzz_1e21_V_per_m2": 15.1, "asymmetry": 0.36, "isotope": "17O", "quadrupole_coupling_size_MHz": 9.34, "highest_NQR_line_MHz": 2.73}, "O3": {"Vzz_1e21_V_per_m2": -14.5, "asymmetry": 0.01, "isotope": "17O", "quadrupole_coupling_size_MHz": 8.97, "highest_NQR_line_MHz": 2.69}, "O4": {"Vzz_1e21_V_per_m2": -21.9, "asymmetry": 0.7, "isotope": "17O", "quadrupole_coupling_size_MHz": 13.6, "highest_NQR_line_MHz": 3.78}, "O5": {"Vzz_1e21_V_per_m2": -14.3, "asymmetry": 0.11, "isotope": "17O", "quadrupole_coupling_size_MHz": 8.87, "highest_NQR_line_MHz": 2.65}, "O6": {"Vzz_1e21_V_per_m2": -22.1, "asymmetry": 0.67, "isotope": "17O", "quadrupole_coupling_size_MHz": 13.7, "highest_NQR_line_MHz": 3.81}, "N": {"Vzz_1e21_V_per_m2": -2.56, "asymmetry": 0.11, "Vzz_axis": "at 61° to its shortest bond (to O)", "isotope": "14N", "quadrupole_coupling_size_MHz": 1.27, "highest_NQR_line_MHz": 0.987}}}, "ground_state": {"method": "r²SCAN+rVV10", "program": "dft", "energy_above_hull_meV_per_atom": 326, "magnetic_order": "none"}, "notes_on_the_results": {"notes": ["By Löwdin's projections, N's p orbital along the axis of Vzz holds 1.13 electrons, and the two across it 1.05 each on average. These counts move charge from anions to cations, so they compare only between sites with like neighbours, and to about 0.03 electron. In our tests an imbalance of under 0.2 electron followed the gradient poorly.", "Where the asymmetry is near 1, Vzz's sign and axis say little.", "The remaining notes are on the crystal's structure and ground state.", "Its volume ends 8% smaller than in the measured structure from which it began. The calculation leaves out thermal and zero-point expansion."]}, "run_times": {"this_property": ["r²SCAN+rVV10 single point with electric field gradients (66 atoms, 75 k-points): 28 s on 16 vCPUs (AMD EPYC).", "r²SCAN+rVV10 single point (66 atoms, 75 k-points): 77 s on 16 vCPUs (Intel Xeon).", "Together these used 28 vCPU-minutes."]}}